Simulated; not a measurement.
{"formula": "Mg2Zn3SeS4", "space_group": "I-4m2", "property": "point defect", "of": {"defect": "Co on Mg's site"}, "method": {"name": "r²SCAN supercell at one k-point, searched from several starting structures in PBEsol, corrected for its size, and set against HSE06's band edges", "program": "VASP 6.6.1, with our DFT code for the band edges and the permittivity, and pydefect 0.10.1 for the correction", "known_error": "Twenty-nine levels of Ti to Cu, nearly all in tetrahedral semiconductors, were 0.2 eV from measured ones on average, but both in gaps of over 3.5 eV were 0.8 too high; formation energies were 0.5 eV off for Schottky and Frenkel pairs, nearly all in halides, and a like calculation of neutral oxygen vacancies was 0.8 eV off."}, "notes": ["Charges from +3 to −3 were calculated, in a supercell of 90 atoms whose images lie 11.7 Å apart. There, at one mean-value k-point, away from Γ, VASP relaxed 36 defect structures with PBEsol, and then, with r²SCAN, the best at each charge that the defect held. A relaxation stops, often at its first step in the second functional, once it is predicted to gain under 4 meV more in the first or 8 meV in the second, and that gain is counted. One that runs out of steps may have up to 50 meV left. The size correction (after Kumagai and Oba) uses a static permittivity of 7.5 to 7.9 by axis.", "The remaining notes are on the crystal's structure and ground state.", "The gap in r²SCAN is typically 20 to 30% too narrow, by our tests."], "caution": "Some of these results are doubtful; see the notes after them.", "values": {"host_band_gap_eV": 3.53, "stable_charges": [1, 0, -1], "further_charges_may_be_stable": true, "transition_levels": [{"charges": "+1/0", "above_valence_band_eV": 0.42, "below_conduction_band_eV": 3.11}, {"charges": "0/-1", "above_valence_band_eV": 3.04, "below_conduction_band_eV": 0.49}], "formation_energy_with_fermi_level_at_valence_band_top_eV": {"+2": 0.58, "+1": -0.34, "0": 0.07, "-1": 3.11}, "formation_energy_with_fermi_level_in_mid_gap_eV": 0.07, "growth_for_these_energies": {"favours_the_defect": "most", "chemical_potentials_from_elements_at_0_K_eV": {"Co": 0.0, "Mg": -2.33}, "in_equilibrium_with": ["the phases into which the crystal would decompose, in its place", "solid MgS from the Materials Project", "solid CoS from our own calculations"]}, "unpaired_electrons": {"+1": 4, "0": 3, "-1": 2}, "capture_of_a_carrier": {"charge_before": -1, "captures": "hole", "zero_phonon_line_eV": 3.04, "relaxation_energy_eV": 0.29, "mean_phonon_energy_meV": 33, "huang_rhys_factor": 8.8, "classical_barrier_to_nonradiative_capture_eV": 6.48, "emission_peak_if_radiative_eV": 2.74, "emission_width_at_300_K_eV": 0.31}}, "structure": {"cell": {"a": 3.917, "c": 27.898}, "sites": [["Mg", "4e", 0, 0, 0.1925], ["Zn", "2a", 0, 0, 0], ["Zn", "4e", 0, 0, 0.4066], ["Se", "2c", 0, 0.5, 0.25], ["S", "4f", 0, 0.5, 0.0467], ["S", "4f", 0, 0.5, 0.6403]], "relaxed_in": "r²SCAN", "starting_structure": "a calculated one, made by putting other elements into a structure from the Materials Project or the Crystallography Open Database and relaxing it with the learned potential PET-OMat"}, "ground_state": {"method": "r²SCAN", "program": "our DFT code", "energy_above_hull_meV_per_atom": 41, "magnetic_order": "none"}, "notes_on_the_results": {"notes": ["Aligned by the mean electrostatic potential, HSE06's valence-band top lies 0.45 eV below r²SCAN's, and its conduction-band bottom 0.12 eV above r²SCAN's, whose gap is 2.96 eV with the supercell's settings. Unless it is said below, a deep level stays put while those edges move, so its depth changes by that edge's shift.", "At a charge of +1, with four unpaired electrons and 76% of the atoms' spin on one Co, it has 2 S at 2.28 Å and 2 Se at 2.39 Å, where Mg had 2 S at 2.44 Å and 2 Se at 2.53 Å. At a charge of 0, with three unpaired electrons and 91% of the atoms' spin on one Co, it has 2 S at 2.32 Å and 2 Se at 2.45 Å, where Mg had 2 S at 2.44 Å and 2 Se at 2.53 Å. At a charge of −1, with two unpaired electrons and 97% of the atoms' spin on one Co, it has 2 S at 2.31 Å and 2 Se at 2.45 to 2.51 Å, where Mg had 2 S at 2.44 Å and 2 Se at 2.53 Å.", "These energies put the crystal 41 meV per atom above its competing phases of other formulas, so it is taken as level with them, which narrows the chemical potentials' range or fixes them.", "At a charge of −1 the defect can capture a hole from the valence-band top, which frees 3.04 eV. The atoms then move, by 2.1 amu^½ Å in mass-weighted distance, and give 0.29 eV to phonons, so the emission peaks at 2.74 eV. Of that relaxation, 0.12 eV is the correction for the cell's size, mostly for the ions' polarisation beyond it. The motion and its forces are only those within the cell. By the forces that set off that motion, the phonons' mean energy is 33 meV, and so the Huang–Rhys factor is 8.8. That makes the band 0.23 eV wide at half its height in the cold, and 0.31 eV at 300 K. The two states' parabolas cross 6.5 eV up, which is the classical barrier to capture without light. Any error in HSE06's gap passes into these energies. Stiff modes rule the phonons' mean energy, so the Huang–Rhys factor is a lower bound. This isn't the light of a transition within Co's own d or f shells, which wasn't calculated. In our tests in GaN, this method's emission peaks were 0.15 to 0.9 eV too low.", "Where Co has a partly filled d or f shell, its levels are less sure, since r²SCAN misplaces such a shell. At a charge of +3 a state with four unpaired electrons lay lowest in PBEsol, but had some of its charge in a band. So the one that was kept, with no unpaired electrons, may be an excited state, and that charge more stable than it seems.", "These numbers aren't settled, and are only for information. With the Fermi level at the valence-band top, the formation energy came out at 0.55 eV at a charge of +3.", "With the Fermi level at the valence-band top, the formation energy is 13.30 eV at a charge of −3. By these runs that charge is never stable, and in a larger cell the defect may not keep it.", "With the Fermi level less than 0.34 eV above the valence-band top, or less than 0.42 eV below the conduction-band bottom, its energy is below zero, so it would form until it had pushed the Fermi level back.", "At a charge of +2, where it isn't stable, the last carriers may be the band's own, which only so small a cell holds near the defect. The level (+1/0) lies inside r²SCAN's own valence band, and would leave the gap if it moved with that edge to HSE06's. Only the nearest neighbours are listed, so longer bonds may be left out. HSE06 often makes so wide a gap too narrow, by a few tenths of an eV or, in the widest, by over 2 eV, so levels may lie further from one edge or both than is given, and one just inside the true gap may be missed. The edges' error also passes into the formation energies of charged states, and of those with a shallow or localised carrier."]}, "run_times": {"this_property": ["Our DFT code, r²SCAN single point (10 atoms, 49 k-points): 7 s on 4 vCPUs (AMD EPYC).", "Our DFT code, HSE06 single point with band energies (10 atoms, 49 k-points, bands at 2 k-points): 62 s on 16 vCPUs (AMD EPYC).", "Our DFT code, r²SCAN single point with band energies (10 atoms, 144 k-points, bands at 4 k-points): 10 s on 4 vCPUs (AMD EPYC).", "Our DFT code, r²SCAN DFPT Γ-point phonons, permittivity and Born charges with their ground state (10 atoms, 81 k-points, further k-points of its own for the field's response): 51 s on 4 vCPUs (AMD EPYC 9R45).", "pydefect, finite-size charge corrections, 44 runs: 2 to 4 s each on 4 vCPUs (AMD EPYC), summing to 1.8 min.", "Its runs, timed or not, include those on the perfect crystal, and any on an element, but not those behind its hull of competing phases."]}}